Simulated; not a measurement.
{"formula": "Y2MnAl3", "space_group": "P6_3/mmc", "property": "orbital make-up of the electronic states", "method": {"name": "r²SCAN, with Löwdin's projections of the states", "program": "our DFT code", "known_error": "In our tests on 61 crystals, our DFT code and VASP agreed within 0.05 eV on a centre and 1 point on a share nine times in ten, but another choice of orbitals often changes a share by 10 to 60% of itself, and typically moves a centre by 0.1 eV, or by 0.3 for an early metal's d and 0.7 for a metal's p."}, "notes": ["Our DFT code projects the states on free atoms' orbitals, made orthogonal by Löwdin's method, and our own script averages over energy, so counts and shares are approximate.", "A shell's centre is the mean energy of the middle 80% of its filled states, over all its element's atoms, and its marks are the means around their 10% and 90% points. Its count includes its share of the bonds, so a formally empty shell has one too.", "Energies are from the Fermi level, and states are counted down to −12 eV, or −17 for Y 4d and Al 3p. A shell may have gaps between its marks, so its centre is a mean and needn't be a level. Weight in a distant band can pull a mark far out, and the centre too.", "Densities of states are of both spins, and are converged to about 5%, except beside narrow peaks and in dips. Those at the Fermi level are averaged over about 0.1 eV, so beside a steep edge they take in its tail.", "The rest of the states lies in shells that aren't named, such as most elements' outer s, or in no orbital, as between the atoms. Most metals' empty p shells aren't projected on, so their neighbours' counts and shares take in part of that weight.", "The d shell of Y is wide enough to take in part of the neighbours' states, so its weight in the filled states and at the Fermi level can be too high.", "The remaining notes are on the crystal's structure and ground state.", "r²SCAN can give a metal moments that are too large, or that the real one lacks, and can choose the wrong order."], "structure": {"cell": {"a": 5.611, "c": 8.861}, "sites": [["Y", "4f", "1/3", "2/3", 0.061], ["Mn", "2a", 0, 0, 0], ["Al", "6h", 0.8323, 0.6646, 0.25]], "relaxed_in": "r²SCAN", "starting_structure": "a calculated one from the Alexandria database"}, "values": {"filled_shells": {"Y 4d": {"electrons_per_atom": 2.2, "centre_eV": -1.9, "lower_mark_eV": -5.2, "upper_mark_eV": -0.3}, "Mn 3d": {"electrons_per_atom": 5.5, "centre_eV": -3.13, "lower_mark_eV": -4.0, "upper_mark_eV": -1.1}, "Al 3p": {"electrons_per_atom": 2.4, "centre_eV": -2.82, "lower_mark_eV": -6.3, "upper_mark_eV": -0.8}}, "states_at_the_fermi_level_per_eV_per_atom": 0.58, "mean_states_per_eV_per_atom_in_ranges_from_the_fermi_level": {"−1.5 to 0 eV": 0.61, "−0.3 to 0 eV": 0.5, "0 to 0.3 eV": 0.58, "0 to 1.5 eV": 0.73}, "shares_at_the_fermi_level_percent": {"Y 4d": 49, "Al 3p": 20, "Mn 3d": 18, "the rest": 14}, "states_at_the_fermi_level_per_eV_per_atom_of_its_element": {"Y 4d": 0.86, "Mn 3d": 0.61, "Al 3p": 0.23}}, "ground_state": {"method": "r²SCAN", "program": "our DFT code", "energy_above_hull_meV_per_atom": 0, "magnetic_order": "ferromagnetic"}, "notes_on_the_results": {"notes": ["Within 1.5 eV of the Fermi level the density of states, per eV and atom and averaged over about 0.1 eV, is highest (0.94) at +0.75 eV. Within 1.5 eV of the Fermi level it is lowest (0.43) at −0.25 eV."]}, "run_times": {"this_property": ["Our DFT code, r²SCAN single point with density of states (12 atoms, 196 k-points, 1,568-point k-mesh for the density of states, spin-polarised): 28 s on 16 vCPUs (AMD EPYC)."]}}